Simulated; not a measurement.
{"material": "amorphous Ta₅₆Ti₄₄ oxide", "family": "optical oxide films and glasses", "design": {"base": "Ta", "second": "Ti", "second_percent": 44, "third": null, "third_percent": 0, "fourth": null, "fourth_percent": 0}, "nominal_atomic_percent": {"O": 69.51, "Ta": 17.07, "Ti": 13.41}, "method": "One cell of this glass, which learned potentials quenched from the melt and DFT then relaxed. One cell's values scatter about the glass's. Springs kept the hot anions from pairing. So fast a quench leaves more disorder than a real glass has, and the composition may really crystallise or unmix. VASP then calculated the cells in r²SCAN+rVV10 at one k-point, without spin. A learned potential proposes how the ions follow a strain or a field, and directions in which it slides are pinned. That can leave one cell's modulus a fifth too high. The moduli are Voigt's averages, an upper bound. Neighbours are counted within 1.32 times the cation's usual distance to its three nearest anions, and their means are over the cations. The mean bond length averages each kind of bond's median. The formation energy is from the elements' crystals and molecules, with no correction. The electrons' responses are plain r²SCAN's. The spectrum is of independent electrons on a finer mesh, with the empty bands raised by HSE06's shift. Tauc's line is fitted where α is 30,000 to 200,000 per cm, and no gap is given where it ends well below the cells' lowest transitions. The index is at 633 nm, from ε∞ in a finite field, with that spectrum's dispersion.", "check_against_measurements": {"summary": "Against measurements on dense films and bulk glasses of oxides and oxynitrides, this method's mean error, and its root-mean-square error in a change, were: density 1% low and 5% (45 cases); Young's modulus 18% low and 21% (29 cases); index 1% high and 3% (34 cases); dielectric constant κ 3% low and 37% (76 cases); Tauc gap 13% low and 23% (31 cases, and 1 with no value). Over amorphous materials of all sorts, they were 1% high and 2% for 50 bond lengths, and 1% high and 13% for 53 coordination numbers. No formation energy or thermal conductivity was compared.", "properties": {"density": {"bar": "met", "least_change_taken_as_resolved": "12%"}, "Young's modulus": {"bar": "missed, with an error in a change of 21% (23% among films), against a bar of 11% and 64% for predicting no change", "least_change_taken_as_resolved": "26%"}, "refractive index": {"bar": "missed, with an error in a change of 4.1% among films, against a bar of 3.5% and 19% for predicting no change", "least_change_taken_as_resolved": "7%"}, "dielectric constant κ": {"bar": "missed, with an error in a change of 37% (45% among films), against a bar of 15% and 90% for predicting no change", "least_change_taken_as_resolved": "57%"}, "Tauc gap": {"bar": "missed, with an error in a change of 23%, against a bar of 9% and 39% for predicting no change", "least_change_taken_as_resolved": "26%"}, "mean bond length": {"bar": "missed, with an error in a change of 2.7% among films, against a bar of 2% and 22% for predicting no change", "least_change_taken_as_resolved": "4%"}, "mean coordination number": {"bar": "missed, with an error in a change of 13% (15% among films), against a bar of 10% and 69% for predicting no change", "least_change_taken_as_resolved": "17%"}}}, "atoms_in_the_cell": {"O": 71, "Ta": 18, "Ti": 13}, "density_g_per_cm3": 6.741, "youngs_modulus_gpa": 116.411, "mean_coordination": 5.774, "mean_bond_length_angstrom": 1.96, "formation_energy_ev_per_atom": -3.133, "static_dielectric_constant": 24.522, "refractive_index": 2.288, "tauc_gap_ev": 4.159, "bulk_modulus_gpa": 91.454, "shear_modulus_gpa": 45.196, "electronic_dielectric_constant": 4.973, "hse06_gap_between_levels_at_gamma_ev": 4.233, "failures": [], "structure_from_the_learned_potential": {"cubic_cell_side_angstrom": 10.734, "positions_angstrom": {"O": [[8.419, 0.572, 6.377], [0.721, 0.756, 6.992], [8.585, 3.559, 10.618], [9.488, 9.111, 7.025], [3.581, 10.064, 2.499], [10.663, 6.666, 6.136], [3.13, 1.618, 7.437], [1.016, 9.457, 8.55], [5.897, 0.556, 1.862], [3.54, 8.945, 9.345], [9.998, 7.323, 9.106], [5.572, 8.638, 1.09], [7.634, 8.073, 8.409], [9.107, 5.942, 0.144], [6.76, 2.744, 6.033], [7.757, 5.477, 2.289], [0.033, 9.56, 0.499], [0.789, 10.542, 2.878], [9.227, 10.046, 4.217], [6.013, 0.727, 7.628], [7.284, 1.222, 10.677], [1.484, 6.623, 8.901], [6.105, 5.455, 5.839], [5.607, 3.902, 3.712], [3.682, 7.317, 2.071], [9.391, 3.549, 6.798], [3.698, 2.944, 5.555], [6.481, 9.945, 9.578], [1.522, 3.581, 6.875], [4.026, 8.614, 4.683], [4.062, 2.036, 2.883], [5.994, 3.614, 10.201], [10.265, 1.601, 10.491], [1.181, 6.495, 1.063], [5.55, 0.753, 4.822], [7.517, 5.098, 8.328], [9.059, 10.47, 9.034], [1.741, 1.93, 1.495], [8.602, 0.134, 1.638], [2.483, 0.379, 4.856], [7.682, 1.444, 3.921], [5.117, 3.294, 7.876], [2.526, 4.41, 2.295], [5.285, 7.035, 8.048], [9.908, 2.562, 2.369], [0.799, 9.141, 5.735], [10.586, 4.374, 9.097], [10.404, 1.727, 5.082], [8.414, 6.701, 4.652], [8.232, 8.652, 0.563], [7.173, 2.952, 1.815], [3.693, 5.285, 7.668], [3.725, 6.303, 10.231], [1.73, 0.785, 9.743], [8.317, 4.081, 4.36], [3.618, 10.019, 7.021], [6.672, 9.392, 3.356], [3.309, 5.622, 4.262], [1.775, 2.696, 3.973], [6.84, 9.355, 6.159], [5.341, 5.108, 1.378], [0.119, 5.064, 3.487], [9.838, 7.91, 2.812], [5.809, 6.931, 3.457], [6.653, 6.446, 10.51], [2.507, 3.391, 9.587], [0.526, 4.08, 0.707], [4.455, 0.993, 9.724], [7.828, 2.355, 8.478], [2.382, 7.742, 6.973], [1.37, 7.382, 3.829]], "Ta": [[10.005, 9.672, 2.25], [6.89, 10.085, 0.675], [3.703, 3.882, 3.841], [7.204, 4.717, 0.662], [3.189, 0.039, 8.777], [7.578, 9.875, 7.876], [5.76, 5.241, 7.584], [1.654, 2.018, 5.89], [0.408, 7.896, 7.569], [10.352, 6.684, 4.26], [2.56, 0.767, 2.932], [8.568, 2.593, 5.374], [4.955, 8.591, 3.053], [7.043, 5.593, 4.049], [10.167, 10.525, 5.848], [3.444, 7.192, 8.583], [6.173, 1.981, 9.316], [0.224, 5.843, 10.303]], "Ti": [[7.227, 10.409, 4.747], [8.237, 7.414, 9.983], [2.273, 6.297, 2.672], [5.262, 1.802, 6.297], [8.892, 3.836, 8.502], [3.073, 3.552, 7.922], [4.964, 6.68, 0.725], [0.69, 3.527, 2.526], [6.087, 1.953, 2.974], [10.71, 10.549, 9.73], [2.724, 9.226, 5.745], [8.768, 2.08, 1.003], [1.201, 2.528, 10.583]]}}, "structure_relaxed_by_dft": {"cubic_cell_side_angstrom": 10.73, "positions_angstrom": {"O": [[8.431, 0.569, 6.376], [0.71, 0.757, 7.007], [8.585, 3.541, 10.624], [9.496, 9.1, 7.027], [3.575, 10.076, 2.482], [10.668, 6.653, 6.155], [3.116, 1.615, 7.437], [1.036, 9.463, 8.549], [5.896, 0.576, 1.87], [3.53, 8.924, 9.344], [10.013, 7.34, 9.146], [5.552, 8.645, 1.082], [7.645, 8.04, 8.373], [9.073, 5.922, 0.114], [6.754, 2.717, 6.02], [7.764, 5.477, 2.299], [0.035, 9.559, 0.486], [0.786, 10.531, 2.867], [9.225, 10.023, 4.205], [6.019, 0.721, 7.631], [7.264, 1.216, 10.673], [1.478, 6.611, 8.887], [6.115, 5.443, 5.848], [5.611, 3.918, 3.71], [3.677, 7.32, 2.074], [9.414, 3.511, 6.812], [3.702, 2.932, 5.547], [6.499, 9.897, 9.575], [1.522, 3.588, 6.863], [4.028, 8.634, 4.676], [4.062, 2.046, 2.891], [5.995, 3.644, 10.184], [10.257, 1.608, 10.496], [1.172, 6.495, 1.066], [5.556, 0.743, 4.809], [7.545, 5.094, 8.326], [9.059, 10.473, 9.017], [1.73, 1.948, 1.493], [8.591, 0.14, 1.644], [2.486, 0.389, 4.856], [7.694, 1.445, 3.918], [5.112, 3.272, 7.87], [2.531, 4.417, 2.29], [5.289, 7.023, 8.062], [9.903, 2.557, 2.389], [0.801, 9.136, 5.74], [10.608, 4.337, 9.114], [10.415, 1.71, 5.065], [8.415, 6.733, 4.658], [8.231, 8.652, 0.595], [7.179, 2.963, 1.819], [3.694, 5.282, 7.66], [3.706, 6.281, 10.229], [1.719, 0.817, 9.733], [8.322, 4.099, 4.396], [3.629, 10.023, 7.021], [6.681, 9.396, 3.308], [3.3, 5.635, 4.273], [1.774, 2.702, 3.974], [6.856, 9.354, 6.138], [5.346, 5.124, 1.386], [0.128, 5.067, 3.497], [9.829, 7.883, 2.791], [5.811, 6.946, 3.465], [6.648, 6.465, 10.508], [2.503, 3.408, 9.578], [0.515, 4.093, 0.724], [4.459, 0.964, 9.725], [7.821, 2.346, 8.48], [2.386, 7.746, 6.969], [1.368, 7.406, 3.833]], "Ta": [[9.989, 9.655, 2.242], [6.883, 10.086, 0.688], [3.7, 3.894, 3.834], [7.224, 4.736, 0.657], [3.17, 0.016, 8.784], [7.584, 9.863, 7.874], [5.775, 5.232, 7.599], [1.655, 2.008, 5.892], [0.401, 7.895, 7.569], [10.355, 6.689, 4.27], [2.539, 0.776, 2.926], [8.568, 2.579, 5.374], [4.947, 8.597, 3.033], [7.05, 5.609, 4.061], [10.171, 10.52, 5.84], [3.431, 7.165, 8.569], [6.155, 1.996, 9.312], [0.22, 5.837, 10.297]], "Ti": [[7.243, 10.393, 4.719], [8.231, 7.436, 9.973], [2.26, 6.302, 2.675], [5.249, 1.777, 6.287], [8.902, 3.816, 8.506], [3.066, 3.554, 7.914], [4.948, 6.682, 0.712], [0.678, 3.526, 2.536], [6.073, 1.971, 2.986], [10.716, 10.557, 9.725], [2.73, 9.233, 5.741], [8.743, 2.07, 1.022], [1.181, 2.556, 10.574]]}}, "run_times": ["melt and quench on the learned potential PET-MAD-S 1.6 (with VASP's single points, to correct its pressure), 6 runs (98 to 102 atoms): 7,390 to 12,454 s each on 4 vCPUs (AMD EPYC).", "r²SCAN+rVV10 relaxation in VASP, 6 runs (98 to 102 atoms): 874 to 1,801 s each on 16 vCPUs (AMD EPYC).", "r²SCAN response to a field in VASP, 4 runs (98 to 102 atoms): 1,545 to 3,071 s each on 16 vCPUs (AMD EPYC).", "r²SCAN+rVV10 force constants in VASP, 4 runs (98 to 102 atoms): 515 to 866 s each on 16 vCPUs (AMD EPYC).", "r²SCAN+rVV10 elastic constants in VASP, 6 runs (98 to 102 atoms): 950 to 1,437 s each on 16 vCPUs (AMD EPYC).", "HSE06 levels in VASP, 4 runs (98 to 102 atoms): 228 to 452 s each on 16 vCPUs (AMD EPYC, Intel Xeon).", "r²SCAN optical spectrum in VASP, 4 runs (98 to 102 atoms): 509 to 1,140 s each on 16 vCPUs (AMD EPYC, Intel Xeon).", "r²SCAN response to a field in VASP (again, by damped steps, as the Born charges had missed their sum rule) (98 atoms): 3,509 s on 16 vCPUs (AMD EPYC)."]}